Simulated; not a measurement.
{"formula": "U3Si", "space_group": "I4/mcm", "property": "electric field gradients and quadrupole couplings", "method": {"name": "r²SCAN", "program": "dft", "known_error": "In our tests on 74 crystals, none a known magnet or with a U, 83 quadrupole couplings lay typically 10% from the measured ones, but small ones can be far off, and in four salts with nearly degenerate d orbitals Fe's Mössbauer splittings were mostly 1.6 to 3 times too large."}, "notes": ["The gradients are for atoms at rest. Vzz is the tensor's principal value of largest size. A site's number counts its element's sites in the structure's order.", "Spin–orbit coupling is left out, which can move the gradients at and beside U. In our tests it moved some heavy elements' by next to nothing, and Bi's in Bi₂Se₃ by over half.", "The gradients are those of the magnetic state, whose order, uneven filling of the orbitals or slight distortion can give a site a gradient or an asymmetry that the structure's symmetry forbids. Where it makes a site's atoms differ, the largest is given.", "The remaining notes are on the crystal's structure and ground state.", "A partly filled 5f shell has several states in r²SCAN, and a calculation can end in one that is up to 0.1 eV per atom above the lowest, with another gap and another ranking of the magnetic orders. In our tests, r²SCAN's volumes for metals with moments on uranium ran from 4% too small to 7% too large.", "DFT can miss strong correlation in the 5f bands of uranium, so the real states at the Fermi level may be quite different.", "r²SCAN can give a metal moments that are too large, or that the real one lacks, and can choose the wrong order."], "caution": "The crystal's structure or ground state is in some doubt; see the notes after the results.", "structure": {"cell": {"a": 5.971, "c": 8.553}, "sites": [["U", "4b", 0, 0.5, 0.25], ["U", "8h", 0.2199, 0.7199, 0], ["Si", "4a", 0, 0, 0.25]], "relaxed_in": "r²SCAN", "starting_structure": "a measured one from the Crystallography Open Database"}, "values": {"sites": {"U1": {"Vzz_1e21_V_per_m2": null}, "U2": {"Vzz_1e21_V_per_m2": null}, "Si": {"Vzz_1e21_V_per_m2": -0.14, "asymmetry": 0.0, "Vzz_axis": "along c"}}}, "ground_state": {"method": "r²SCAN", "program": "dft", "energy_above_hull_meV_per_atom": 5, "magnetic_order": "ferromagnetic"}, "notes_on_the_results": {"notes": ["In 10²¹ V/m², Vzz comes out as +62.1 (asymmetry 0.00) at U1 and +44.6 (asymmetry 0.15) at U2. That isn't given as a value, since the f shell may be partly filled, and this calculation can't be relied on for which of its orbitals are filled.", "By Löwdin's projections, Si's p orbital along the axis of Vzz holds 0.82 electrons, and the two across it 0.81 each on average. These counts move charge from anions to cations, so they compare only between sites with like neighbours, and to about 0.03 electron. In our tests an imbalance of under 0.2 electron followed the gradient poorly.", "The remaining notes are on the crystal's structure and ground state.", "The ground state's moments on uranium are the spins alone, without the orbital moments that spin–orbit coupling brings. The real moments on uranium, and their order, may be quite different, and in many such metals they vanish."]}, "run_times": {"this_property": ["r²SCAN single point with electric field gradients, 2 runs (8 atoms, spin-polarised): 1.9 min (14×14×14 k-mesh) and 2.6 min (11×11×11 k-mesh) on 16 vCPUs.", "r²SCAN single point (8 atoms, 600 k-points, spin-polarised): 2.0 min on 4 vCPUs (AMD EPYC).", "Together these used 80 vCPU-minutes."]}}